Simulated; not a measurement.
{"formula": "Cs2Ba3(P2O7)2", "space_group": "P2_12_12_1", "property": "the band gap as a Kohn–Sham gap plus an explicit derivative discontinuity", "method": {"name": "the GLLB-SC potential, starting from the crystal as relaxed in r²SCAN", "program": "GPAW 26.7.0", "in_general": "Kuisma and colleagues' potential (2010) models exact exchange, and jumps when an electron is added. It runs self-consistently on the ground state's structure, in any antiferromagnetic order, without spin–orbit coupling. Against measured gaps (Tran and Blaha's list, 2017), at measured cells, ours err by 0.35 eV without bias for 29 common s–p semiconductors. They average 0.8 eV too high for 19 wide-gap insulators, and 0.9 too low for four copper(I) compounds. GPAW gives the levels and the discontinuity, and our own scripts find the band edges. Any check in JDFTx uses pseudopotentials from an atomic solver of our own, since it can't read GPAW's files."}, "structure": {"cell": {"a": 9.017, "b": 9.641, "c": 18.807}, "sites": [["Cs", "4a", 0.0825, 0.1936, 0.127], ["Cs", "4a", 0.2288, 0.6663, 0.8285], ["Ba", "4a", 0.0644, 0.0309, 0.508], ["Ba", "4a", 0.0842, 0.1464, 0.8854], ["Ba", "4a", 0.2501, 0.6671, 0.1631], ["P", "4a", 0.0197, 0.8731, 0.0109], ["P", "4a", 0.1058, 0.9564, 0.714], ["P", "4a", 0.1195, 0.9558, 0.2951], ["P", "4a", 0.2153, 0.5902, 0.4936], ["O", "4a", 0.0034, 0.4832, 0.7254], ["O", "4a", 0.0318, 0.3076, 0.5585], ["O", "4a", 0.0361, 0.4877, 0.2299], ["O", "4a", 0.0463, 0.7649, 0.0681], ["O", "4a", 0.0886, 0.8145, 0.6809], ["O", "4a", 0.1139, 0.0735, 0.6598], ["O", "4a", 0.1162, 0.7156, 0.5045], ["O", "4a", 0.1173, 0.4655, 0.458], ["O", "4a", 0.1475, 0.9936, 0.3728], ["O", "4a", 0.1451, 0.9767, 0.0012], ["O", "4a", 0.1661, 0.3898, 0.9369], ["O", "4a", 0.1761, 0.8095, 0.2803], ["O", "4a", 0.2202, 0.4657, 0.0626], ["O", "4a", 0.2284, 0.0584, 0.2499]], "relaxed_in": "r²SCAN", "starting_structure": "a measured one from the Crystallography Open Database"}, "values": {"band_gap_in_GLLB-SC_in_eV": null, "excess_of_the_least_direct_gap_over_the_band_gap_in_GLLB-SC_in_eV": null}, "notes_on_the_results": {"notes": ["Band gap in GLLB-SC, by GPAW, on the structure that r²SCAN gave: not settled, since the electrons did not reach self-consistency."]}, "run_times": {"this_calculation": ["GPAW, GLLB-SC ground state and band-edge search, with its SCF unconverged (92 atoms, 8 k-points): 10 h on 16 vCPUs (Intel Xeon)."]}}